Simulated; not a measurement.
{"formula": "ScZrTi2As2", "space_group": "I4mm", "property": "magnetic ground state among collinear orders", "method": {"name": "r²SCAN", "program": "dft", "known_error": "On metals with no moment on V to Ni or in an f shell in our tests, it told rightly whether a magnet has a net moment or is an antiferromagnet in 4 of 7, gave moments to 7 of 18 that have no magnetic order, and made weak magnets' moments several times too large. Its competing phases and elements may have used one too. Put on one zero, their energies agreed within 0.13 meV per atom in nine of ten, but about one magnetic run in fifty ended in another state."}, "notes": ["The moments are spins alone, and a site's is that within a sphere whose radius is about 0.4 of its atom's shortest bond."], "caution": "Some of these results are doubtful; see the notes after them.", "values": {"magnetic_order": "antiferromagnetic", "kind_of_order_is_decided_in_this_method": true, "net_moment_μB_per_formula_unit": 0.0, "site_moments_μB": {"Ti": [0.55, -0.55]}, "list_of_orders": [{"order": "the ground state's order (spins opposed in half of the Ti–Ti pairs at 2.68 Å, none of the bridged Ti–Ti pairs at 3.79 Å and half of the Ti–Ti pairs at 7.41 Å)", "energy_meV_per_magnetic_atom": -21}, {"order": "spins opposed in half of the Ti–Ti pairs at 2.68 Å, half of the bridged Ti–Ti pairs at 3.79 Å and half of the Ti–Ti pairs at 7.41 Å (0.4 μB on Ti)", "energy_meV_per_magnetic_atom": -13.2}, {"order": "spins opposed in none of the Ti–Ti pairs at 2.68 Å, none of the bridged Ti–Ti pairs at 3.79 Å and all of the Ti–Ti pairs at 7.41 Å (0.4 μB on Ti)", "energy_meV_per_magnetic_atom": -0.7}, {"order": "no moments", "energy_meV_per_magnetic_atom": 0}]}, "structure": {"cell": {"a": 3.799, "c": 14.786}, "sites": [["Sc", "2a", 0, 0, 0], ["Zr", "2a", 0, 0, 0.3566], ["Ti", "4b", 0, 0.5, 0.1793], ["As", "2a", 0, 0, 0.5476], ["As", "2a", 0, 0, 0.8103]], "relaxed_in": "r²SCAN", "starting_structure": "a calculated one, made by putting other elements into a structure from the Materials Project or the Crystallography Open Database and relaxing it with the learned potential PET-OMat"}, "ground_state": {"method": "r²SCAN", "program": "dft", "energy_above_hull_meV_per_atom": 0}, "notes_on_the_results": {"notes": ["By their coarse meshes of k-points, the list's energies can be several meV off.", "Spins are opposed in half of the Ti–Ti pairs at 2.69 Å and in half at 3.80 Å. Only some starts reach its moments, and DFT often gives such a metal moments that the real one lacks, so this one's may not be real.", "This is the lowest state found from 11 collinear starts. The list's distances and energies, per Ti, are from rougher runs with fewer k-points, on the structure relaxed from parallel spins. With the two compared states relaxed and with the full k-points, this state lies 26 meV per Ti below the state without moments. The list leaves out further states, from +1.4 up.", "In its magnetic order, a distortion shifts atoms by up to 0.03 Å, which is averaged out in the structure that is given."]}}